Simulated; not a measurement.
{"material": "amorphous SiO₂/largely crystalline HfO₂ with an oxide layer of 75% Mo and 25% Gd", "family": "dipole layers between amorphous silica and largely crystalline hafnia", "design": {"dopant": "Mo", "codopant": "Gd", "share": 25}, "added_cations_1e14_per_cm2": {"Gd": 1.81, "Mo": 5.44}, "method": "Learned potentials made this structure. NEP89 quenched the two films, and PET-MAD relaxed them, and then, with every mass set to 25 u, melted the middle of the stack at 5000 K, held it at 3200 K for 4.5 ps, cooled it to 1400 K in 9 ps and then to 100 K, and relaxed it. r²SCAN in VASP at 420 eV (PAW, Γ point, dipole correction) then relaxed it for up to 12 steps, towards 0.12 eV/Å. Atoms tagged 0 stayed where the potentials put them, and those tagged 2 moved as one body. A threshold shift is the vacuum step of a blank, which is the same stack with a layer of HfO₂, less this stack's. The learned potential is poor for open 4f shells, so it melted Y in place of Gd, and only the DFT relaxation tells the two apart. There Gd is trivalent, with its 4f electrons held in the core, so their levels are left out of the gap. Our DFT code has no PAW file of Eu, Gd or Yb with 4f in the core, so VASP calculated these cells. The undoped ones are our DFT code's.", "check_against_measurements": "This method missed its check: for six elements, differences between mean shifts were 0.32 V off, where 0.25 was allowed and predicting no change gives 0.44. That supports a large change's direction, and not its size. The other quantities are unchecked. Measured with Gd alone, in other stacks: about −0.35 V from a cap of unknown dose, though +0.11 V without the gate's silicon overlayer (Caraveo-Frescas et al., Applied Physics Letters, 2012). No measured shift was compared for Mo.", "limits": "There is no silicon channel, gate metal or fixed charge, and the layer was put at the interface by hand. The potentials have no explicit long-range electrostatics. PET-MAD's energies favour large dipoles more than r²SCAN's do, so it probably exaggerates differences between layers. The slab's free faces can set its gap. The melt's height is fixed by an assumed volume for each oxide, which the added thickness mostly repeats.", "note": "This is one small glass. Its step scatters from glass to glass by 0.6 to 1.2 V, depending on the layer, so only the mean of many is a prediction. A state's shares are of its weight inside VASP's PAW spheres, and another division would give other shares.", "zero_of_the_shifts": "The blank only adds HfO₂ to HfO₂, which should shift nothing, yet its vacuum step lies 0.26 ± 0.05 V from that of the stack with no layer, for an unknown cause. So the zero of these shifts is unsure by about that much, and those from the blank were mostly more negative than the measured ones.", "threshold_shift_of_all_cells_V": {"mean": -0.372, "standard_error": 0.076, "cells": 127, "mean_from_the_stack_with_no_layer": -0.111}, "r2SCAN": {"vacuum_step_hafnia_less_silica_eV": -1.013, "slab_gap_eV": 2.772, "highest_filled_state_shares": {"Si": 0.0, "O": 0.9, "Hf": 0.1, "Mo": 0.01, "Gd": 0.0}, "lowest_empty_state_shares": {"Si": 0.01, "O": 0.28, "Hf": 0.0, "Mo": 0.69, "Gd": 0.02}, "threshold_shift_V": 0.161, "largest_force_left_eV_per_angstrom": 0.22, "dopants": {"Gd": {"effective_coordination_number": 6.29, "oxygen_bond_angstrom": 2.329, "share_of_its_oxygens_on_Si": 0.0, "share_of_its_oxygens_on_Hf": 0.5}, "Mo": {"effective_coordination_number": 3.78, "oxygen_bond_angstrom": 1.769, "share_of_its_oxygens_on_Si": 0.17, "share_of_its_oxygens_on_Hf": 0.38}}, "Si_O_Si_bridges": 46, "oxygens_on_one_Si": 5, "O_O_bonds": 0}, "structure_from_the_learned_potentials": {"cell_angstrom": [10.5, 10.5, 31.0], "elements": "Si O Si O O O O O O Si O O O O Si Si O Si O Si O O O O Si O Si Si O O Si O O Si Si Si O O O Si O Si O O O Si Si Si Si O O O O O O O O O O O Si Si O O Si O O Si O O O O O O O Hf Hf O O Hf O O O Hf O O Hf O Hf O O Hf O Hf O O Hf Hf O O Hf O O Hf O O O O Hf Hf Hf O O O O O Hf O Hf O O O O O O O O Hf Hf O O O Hf Hf Hf O O O O O O Hf Hf O O O O O O O Mo O O Mo O O O Mo Gd O O O O O Mo Gd O Mo O Mo O O O", "tags": "00010100001101010001111001111001111101100101001000011001000111011110001111212111112121212121211111221211212122221112212222211211122122121222122211111111111111111111111111111", "positions_angstrom": [[9.522, 5.212, 6.695], [1.116, 10.161, 7.906], [8.882, 2.516, 6.688], [4.815, 4.916, 17.993], [2.77, 6.05, 5.863], [8.279, 3.117, 12.573], [8.828, 3.955, 5.911], [6.67, 3.954, 9.261], [2.35, 8.626, 5.981], [1.227, 9.735, 6.316], [8.131, 9.137, 14.593], [8.32, 7.39, 10.339], [7.623, 1.512, 6.421], [4.213, 8.432, 10.213], [9.323, 7.994, 6.635], [3.398, 4.51, 9.449], [2.025, 3.406, 5.6], [4.542, 7.228, 9.146], [2.175, 1.933, 7.651], [4.115, 10.101, 13.682], [8.542, 1.35, 10.619], [0.21, 1.32, 9.413], [8.254, 5.818, 12.474], [5.944, 7.46, 8.327], [6.15, 8.318, 6.947], [4.059, 10.225, 12.06], [8.244, 7.368, 11.958], [9.735, 7.946, 9.72], [2.798, 0.31, 9.81], [8.635, 5.38, 8.063], [1.447, 2.0, 6.194], [1.408, 1.49, 12.262], [6.19, 2.183, 11.198], [7.056, 9.641, 13.47], [9.023, 4.445, 12.009], [1.639, 4.874, 11.979], [1.71, 0.561, 5.473], [4.221, 3.154, 9.777], [10.311, 0.25, 14.12], [3.375, 7.465, 6.431], [9.518, 6.581, 5.853], [7.635, 1.799, 11.853], [7.717, 8.217, 6.527], [4.382, 5.768, 9.792], [3.365, 7.484, 8.056], [2.111, 4.739, 6.576], [0.893, 7.788, 12.058], [8.258, 4.146, 9.038], [6.875, 0.624, 7.588], [3.033, 4.495, 7.872], [9.944, 7.774, 8.141], [7.574, 0.525, 12.825], [0.112, 4.482, 12.371], [5.924, 9.937, 7.04], [8.842, 2.826, 8.286], [9.788, 9.518, 10.106], [4.935, 7.755, 5.976], [0.576, 4.932, 7.075], [10.242, 9.147, 5.947], [1.878, 8.941, 11.457], [9.299, 0.447, 9.538], [5.762, 2.67, 9.704], [5.98, 1.523, 8.58], [0.375, 7.162, 10.584], [3.22, 9.58, 10.832], [9.02, 4.376, 10.408], [7.041, 8.339, 12.46], [1.67, 0.915, 8.803], [10.326, 1.927, 6.316], [8.086, 10.448, 8.433], [2.102, 4.622, 10.445], [10.425, 8.901, 16.139], [7.371, 1.771, 19.506], [8.51, 6.436, 21.803], [1.46, 4.667, 25.522], [1.257, 10.356, 20.008], [8.465, 6.112, 23.992], [10.251, 1.202, 19.877], [8.663, 0.152, 17.951], [10.177, 7.841, 21.422], [4.684, 3.288, 20.587], [1.418, 0.99, 21.872], [6.708, 2.277, 23.516], [10.363, 2.406, 21.421], [1.453, 2.224, 25.46], [6.654, 6.587, 19.787], [3.208, 3.52, 25.099], [1.347, 6.341, 21.884], [6.71, 3.527, 25.103], [0.959, 6.292, 15.738], [4.963, 9.918, 25.519], [3.297, 1.972, 21.268], [10.206, 7.519, 23.501], [3.359, 7.614, 21.406], [8.429, 1.345, 21.791], [8.503, 9.013, 21.742], [2.503, 7.135, 14.81], [8.428, 10.343, 20.102], [6.713, 10.246, 23.706], [8.466, 9.924, 25.517], [8.364, 5.455, 20.024], [3.213, 4.991, 23.707], [1.035, 8.291, 13.728], [6.572, 2.348, 21.297], [10.209, 10.246, 23.695], [4.025, 8.313, 19.397], [3.208, 2.27, 23.511], [10.212, 6.564, 19.835], [4.963, 0.861, 23.997], [10.213, 8.773, 25.085], [1.46, 0.858, 23.984], [10.201, 2.273, 23.505], [5.05, 1.139, 21.899], [9.651, 8.062, 12.553], [4.996, 6.238, 21.835], [8.461, 2.231, 25.468], [4.963, 6.109, 23.996], [7.764, 4.295, 18.216], [3.214, 8.772, 25.089], [6.723, 7.525, 23.51], [3.216, 7.518, 23.506], [3.215, 10.242, 23.698], [4.957, 4.67, 25.527], [1.629, 8.791, 21.23], [3.178, 5.918, 20.082], [1.462, 7.476, 25.455], [4.858, 8.792, 21.811], [1.279, 5.132, 20.197], [6.618, 8.031, 21.358], [8.472, 7.481, 25.467], [6.712, 4.997, 23.713], [2.882, 3.735, 16.288], [8.46, 0.865, 23.99], [1.462, 6.104, 23.988], [5.111, 5.188, 20.029], [4.956, 2.227, 25.473], [9.822, 4.089, 20.541], [4.968, 7.477, 25.465], [8.462, 4.675, 25.524], [10.211, 4.991, 23.703], [1.095, 5.225, 18.22], [6.718, 8.774, 25.095], [10.208, 3.521, 25.095], [1.464, 9.918, 25.51], [1.739, 3.36, 21.025], [1.696, 9.446, 18.188], [3.413, 8.84, 14.324], [0.922, 2.547, 14.743], [10.052, 9.108, 19.731], [3.95, 5.803, 14.892], [4.436, 4.585, 16.22], [9.886, 2.695, 17.478], [9.006, 4.754, 15.618], [9.997, 9.151, 14.479], [3.444, 1.045, 14.193], [5.459, 3.445, 15.533], [4.495, 10.109, 17.168], [3.458, 8.989, 17.883], [0.679, 4.154, 16.375], [6.401, 5.94, 16.079], [6.979, 4.247, 20.893], [2.993, 0.792, 19.745], [5.656, 9.998, 14.131], [8.762, 6.767, 17.592], [8.332, 1.88, 17.793], [0.438, 7.363, 17.73], [2.604, 3.924, 12.927], [7.898, 5.43, 16.786], [7.404, 2.008, 16.399], [2.15, 2.222, 13.572], [1.843, 6.418, 12.529], [3.009, 7.615, 16.791], [6.767, 9.415, 19.932]]}, "structure_after_r2SCAN": {"cell_angstrom": [10.5, 10.5, 31.0], "elements": "Si O Si O O O O O O Si O O O O Si Si O Si O Si O O O O Si O Si Si O O Si O O Si Si Si O O O Si O Si O O O Si Si Si Si O O O O O O O O O O O Si Si O O Si O O Si O O O O O O O Hf Hf O O Hf O O O Hf O O Hf O Hf O O Hf O Hf O O Hf Hf O O Hf O O Hf O O O O Hf Hf Hf O O O O O Hf O Hf O O O O O O O O Hf Hf O O O Hf Hf Hf O O O O O O Hf Hf O O O O O O O Mo O O Mo O O O Mo Gd O O O O O Mo Gd O Mo O Mo O O O", "tags": "00010100001101010001111001111001111101100101001000011001000111011110001111212111112121212121211111221211212122221112212222211211122122121222122211111111111111111111111111111", "positions_angstrom": [[9.522, 5.212, 6.695], [1.116, 10.161, 7.906], [8.882, 2.516, 6.688], [4.923, 4.826, 18.064], [2.77, 6.05, 5.863], [8.308, 3.087, 12.58], [8.828, 3.955, 5.911], [6.67, 3.954, 9.261], [2.35, 8.626, 5.981], [1.227, 9.735, 6.316], [8.224, 9.145, 14.608], [8.358, 7.362, 10.357], [7.623, 1.512, 6.421], [4.236, 8.44, 10.203], [9.323, 7.994, 6.635], [3.406, 4.495, 9.444], [2.025, 3.406, 5.6], [4.542, 7.228, 9.146], [2.175, 1.933, 7.651], [4.174, 10.084, 13.686], [8.538, 1.352, 10.606], [0.21, 1.316, 9.41], [8.326, 5.794, 12.504], [5.944, 7.46, 8.327], [6.15, 8.318, 6.947], [4.097, 10.209, 12.064], [8.305, 7.338, 11.98], [9.76, 7.938, 9.726], [2.805, 0.306, 9.807], [8.635, 5.38, 8.063], [1.447, 2.0, 6.194], [1.517, 1.462, 12.247], [6.2, 2.175, 11.205], [7.124, 9.609, 13.492], [9.06, 4.41, 12.017], [1.679, 4.835, 11.971], [1.71, 0.561, 5.473], [4.233, 3.146, 9.774], [10.392, 0.219, 13.948], [3.375, 7.465, 6.431], [9.518, 6.581, 5.853], [7.646, 1.778, 11.858], [7.717, 8.217, 6.527], [4.372, 5.768, 9.787], [3.365, 7.484, 8.056], [2.111, 4.739, 6.576], [0.953, 7.75, 12.057], [8.258, 4.146, 9.038], [6.875, 0.624, 7.588], [3.033, 4.495, 7.872], [9.944, 7.774, 8.141], [7.592, 0.492, 12.81], [0.155, 4.429, 12.359], [5.924, 9.937, 7.04], [8.842, 2.826, 8.286], [9.786, 9.512, 10.11], [4.935, 7.755, 5.976], [0.576, 4.932, 7.075], [10.242, 9.147, 5.947], [1.911, 8.932, 11.466], [9.299, 0.439, 9.541], [5.772, 2.665, 9.712], [5.98, 1.523, 8.58], [0.419, 7.163, 10.566], [3.242, 9.584, 10.835], [9.017, 4.363, 10.414], [7.101, 8.295, 12.497], [1.67, 0.915, 8.803], [10.326, 1.927, 6.316], [8.086, 10.448, 8.433], [2.106, 4.571, 10.429], [10.622, 9.029, 16.111], [7.456, 1.75, 19.559], [8.545, 6.392, 21.901], [1.497, 4.63, 25.566], [1.315, 10.292, 20.08], [8.502, 6.075, 24.036], [10.301, 1.122, 19.943], [8.725, 0.075, 17.992], [10.212, 7.768, 21.466], [4.72, 3.219, 20.623], [1.469, 0.939, 21.924], [6.746, 2.239, 23.56], [10.417, 2.325, 21.48], [1.491, 2.186, 25.503], [6.701, 6.518, 19.883], [3.246, 3.482, 25.142], [1.341, 6.278, 21.912], [6.747, 3.489, 25.146], [1.026, 6.308, 15.778], [5.0, 9.88, 25.562], [3.342, 1.93, 21.314], [10.244, 7.482, 23.545], [3.4, 7.552, 21.457], [8.463, 1.276, 21.841], [8.561, 8.956, 21.775], [2.577, 7.132, 14.879], [8.485, 10.27, 20.159], [6.75, 10.209, 23.749], [8.503, 9.887, 25.56], [8.381, 5.348, 20.195], [3.25, 4.953, 23.75], [1.097, 8.207, 13.733], [6.605, 2.267, 21.363], [10.247, 10.208, 23.738], [4.058, 8.197, 19.444], [3.245, 2.232, 23.554], [10.154, 6.5, 19.863], [5.0, 0.823, 24.04], [10.25, 8.736, 25.128], [1.498, 0.82, 24.027], [10.239, 2.236, 23.548], [5.08, 1.094, 21.954], [9.712, 8.041, 12.55], [5.025, 6.192, 21.889], [8.498, 2.194, 25.512], [5.0, 6.071, 24.039], [8.003, 4.488, 18.281], [3.252, 8.734, 25.132], [6.76, 7.487, 23.554], [3.254, 7.48, 23.55], [3.252, 10.205, 23.742], [4.994, 4.632, 25.57], [1.665, 8.718, 21.287], [3.2, 5.821, 20.166], [1.5, 7.439, 25.498], [4.889, 8.734, 21.836], [1.282, 5.073, 20.245], [6.652, 7.975, 21.414], [8.51, 7.443, 25.51], [6.749, 4.96, 23.756], [2.953, 3.692, 16.417], [8.498, 0.827, 24.034], [1.499, 6.066, 24.032], [5.13, 5.12, 20.09], [4.993, 2.189, 25.516], [9.865, 4.033, 20.68], [5.005, 7.44, 25.508], [8.5, 4.637, 25.567], [10.249, 4.953, 23.746], [1.107, 5.232, 18.281], [6.755, 8.737, 25.138], [10.246, 3.483, 25.138], [1.501, 9.88, 25.553], [1.77, 3.286, 21.01], [1.77, 9.45, 18.254], [3.437, 8.84, 14.325], [1.02, 2.48, 14.748], [10.12, 9.043, 19.775], [3.967, 5.748, 14.956], [4.514, 4.531, 16.276], [9.973, 2.642, 17.562], [9.07, 4.713, 15.633], [10.094, 9.15, 14.462], [3.544, 1.041, 14.204], [5.462, 3.351, 15.544], [4.63, 10.085, 17.295], [3.537, 8.983, 17.959], [0.742, 4.13, 16.418], [6.415, 5.82, 16.092], [6.982, 4.164, 20.987], [3.048, 0.723, 19.816], [5.712, 9.935, 14.14], [8.799, 7.021, 17.241], [8.423, 1.814, 17.876], [0.446, 7.413, 17.775], [2.67, 3.91, 12.914], [7.995, 5.511, 16.762], [7.452, 2.035, 16.519], [2.247, 2.202, 13.564], [1.893, 6.376, 12.49], [3.076, 7.649, 16.812], [6.816, 9.369, 19.994]]}, "run_times": ["melt and quench of 2 cells with the learned potential PET-MAD, 64 runs (173 atoms): 2,677 to 6,083 s each on 4 vCPUs (AMD EPYC, Intel Xeon).", "r²SCAN relaxation in VASP, 128 runs (173 atoms): 1,698 to 10,120 s each on 16 vCPUs (AMD EPYC, Intel Xeon).", "HSE06 single point in VASP, 4 runs (173 atoms): 1,449 to 2,208 s each on 16 vCPUs (AMD EPYC, Intel Xeon)."]}